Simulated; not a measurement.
{"formula": "Cs3SbS3", "space_group": "P2_13", "property": "Bader charges", "method": {"name": "r²SCAN+rVV10, with Bader's analysis of the density", "program": "our DFT code", "known_error": "In our tests on over 100 crystals, our DFT code's and VASP's mean charges of an element differed by 0.01 e in the median, and by about 0.3 e at most, in perchlorates, where our DFT code's match a calculation with all the electrons."}, "notes": ["A Bader charge is not an oxidation state: in a salt it's usually smaller, and in an alloy it also counts how the atoms share the space.", "Our own script averages the atoms' charges, and gives any maximum of the density on a bond between two like atoms of a non-metal or metalloid to those atoms.", "The values leave out spin–orbit coupling.", "The remaining notes are on the crystal's structure and ground state.", "The gap in r²SCAN+rVV10 is typically 20 to 30% too narrow, by our tests."], "caution": "The crystal's structure or ground state is in some doubt; see the notes after the results.", "values": {"mean_charges_e": {"Cs": 0.8, "Sb": 1.02, "S": -1.14}, "mean_basin_volumes_Å3": {"Cs": 39.4, "Sb": 33.9, "S": 37.9}}, "structure": {"cell": {"a": 10.214}, "sites": [["Cs", "4a", 0.0595, 0.0595, 0.0595], ["Cs", "4a", 0.5636, 0.5636, 0.5636], ["Cs", "4a", 0.8197, 0.8197, 0.8197], ["Sb", "4a", 0.279, 0.279, 0.279], ["S", "12b", 0.0515, 0.2582, 0.3467]], "relaxed_in": "r²SCAN+rVV10", "starting_structure": "a calculated one from the Materials Project"}, "ground_state": {"method": "r²SCAN+rVV10", "program": "our DFT code", "energy_above_hull_meV_per_atom": 0, "magnetic_order": "none"}, "notes_on_the_results": {"notes": ["The remaining notes are on the crystal's structure and ground state.", "Learned potentials relaxed some other structures of this formula and put them higher, and DFT didn't calculate them, so one may still be lower."]}, "run_times": {"this_property": ["Our DFT code, r²SCAN+rVV10 single point with Bader charges (28 atoms, 54 k-points): 33 s on 16 vCPUs (AMD EPYC)."]}}